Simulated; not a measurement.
{"formula": "W(BO3)2", "space_group": "C2/m", "property": "spin–orbit splittings at the band edges", "method": {"name": "r²SCAN with spin–orbit coupling", "program": "dft", "known_error": "In our tests on 11 semiconductors with no atom heavier than tellurium, r²SCAN's split-off energies were typically 5% under the measured ones (in Carrier and Wei, arXiv:cond-mat/0403409), while its gaps are usually too narrow, and its spin splittings have had only one test against measurement (Sakano et al., arXiv:1205.3005)."}, "notes": ["The bands, and so the gap, were made self-consistent with spin–orbit coupling, with no atom moved.", "The crystal has an inversion, which with time reversal keeps every level twofold, so no band's spins are split.", "The remaining notes are on the crystal's structure and ground state.", "The gap in r²SCAN+rVV10 is typically 20 to 30% too narrow, by our tests."], "structure": {"cell": {"a": 8.718, "b": 5.022, "c": 4.888, "beta": 97.69}, "sites": [["W", "2a", 0, 0, 0], ["B", "4i", 0.3392, 0, 0.2285], ["O", "4i", 0.185, 0, 0.2549], ["O", "8j", 0.0847, 0.2653, 0.7897]], "relaxed_in": "r²SCAN+rVV10", "starting_structure": "a calculated one from the Alexandria database"}, "values": {"r²SCAN_gap_without_the_coupling_eV": 1.94, "r²SCAN_gap_with_the_coupling_eV": 1.89, "valence_top_at": "Γ", "conduction_bottom_at": "Γ", "valence_spin_splitting_meV": 0, "valence_spin_splitting_coefficient_α_eV_Å": 0, "conduction_spin_splitting_meV": 0, "conduction_spin_splitting_coefficient_α_eV_Å": 0}, "ground_state": {"method": "r²SCAN+rVV10", "program": "dft", "energy_above_hull_meV_per_atom": 127, "magnetic_order": "none"}, "notes_on_the_results": {"notes": ["Without the coupling, neither edge is a threefold level that lies clear of the other bands, so no split-off energy is given."]}, "run_times": {"this_property": ["r²SCAN single point, 2 runs (9 atoms): 6 s (90 k-points) and 13 s (360 k-points) on 4 vCPUs.", "r²SCAN single point with band energies, 2 runs (9 atoms, 90 k-points): 6 s (bands at 5 k-points) and 13 s (bands at 153 k-points) on 4 vCPUs.", "r²SCAN+SOC single point with band energies (9 atoms, 90 k-points, with a search for the band edges): 31 s on 16 vCPUs (AMD EPYC).", "Together these used 11 vCPU-minutes."]}}